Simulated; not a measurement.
{"formula": "MoSe2", "space_group": "P6_3/mmc", "property": "point defect", "of": {"defect": "As on Se's site"}, "method": {"name": "r²SCAN+rVV10 supercell at one k-point, searched from several starting structures in PBEsol, corrected for its size, and set against HSE06's band edges", "program": "VASP 6.6.1, with our DFT code for the band edges and the permittivity, and pydefect 0.10.1 for the correction", "known_error": "Twenty-four acceptors' levels were 0.26 eV from measured ones on average, and mostly too deep; formation energies were 0.5 eV off for Schottky and Frenkel pairs, nearly all in halides, and a like calculation of neutral oxygen vacancies was 0.8 eV off."}, "notes": ["Charges from +1 to −1 were calculated, in a supercell of 54 atoms whose images lie 9.9 Å apart. There, at one mean-value k-point, away from Γ, VASP relaxed seven defect structures with PBEsol, and then, with r²SCAN+rVV10, the best at each charge that the defect held. A relaxation stops, often at its first step in the second functional, once it is predicted to gain under 4 meV more in the first or 8 meV in the second, and that gain is counted. One that runs out of steps may have up to 50 meV left. The size correction (after Kumagai and Oba) uses a static permittivity of 6.5 to 16.3 by axis.", "The remaining notes are on the crystal's structure and ground state.", "A real form can lie above another if it is made at high pressure or temperature. DFT can also misrank two forms, as r²SCAN puts rutile above anatase, and hcp Co above bcc."], "caution": "Some of these results are doubtful; see the notes after them.", "values": {"host_band_gap_eV": 1.48, "stable_charges": [0, -1], "transition_levels": [{"charges": "0/-1", "above_valence_band_eV": 0.1, "below_conduction_band_eV": 1.38, "kind": "probably a shallow acceptor"}], "formation_energy_with_fermi_level_at_valence_band_top_eV": {"0": 1.03, "-1": 1.12}, "formation_energy_with_fermi_level_in_mid_gap_eV": 0.38, "growth_for_these_energies": {"favours_the_defect": "most", "chemical_potentials_from_elements_at_0_K_eV": {"As": -0.19, "Se": -0.86}, "in_equilibrium_with": ["solid MoAs₂ from the Materials Project"]}, "unpaired_electrons": {"0": 1, "-1": 0}}, "structure": {"cell": {"a": 3.309, "c": 13.224}, "sites": [["Mo", "2b", 0, 0, 0.25], ["Se", "4f", "1/3", "2/3", 0.1248]], "relaxed_in": "r²SCAN+rVV10", "starting_structure": "a calculated one from the Materials Project"}, "ground_state": {"method": "r²SCAN+rVV10", "program": "our DFT code", "energy_above_hull_meV_per_atom": 6, "magnetic_order": "none"}, "notes_on_the_results": {"notes": ["The perfect crystal gains by a distortion that a defect or a carrier set off in another calculation, so it is probably unstable at 0 K, and these numbers are for the undistorted form.", "Aligned by the mean electrostatic potential, HSE06's valence-band top lies 0.22 eV below r²SCAN+rVV10's, and its conduction-band bottom 0.20 eV above r²SCAN+rVV10's, whose gap is 1.05 eV with the supercell's settings. Unless it is said below, a deep level stays put while those edges move, so its depth changes by that edge's shift.", "At a charge of 0 the hole has a wide orbital made of the band's own states, so that hole's energy is counted from the valence-band top, and moves with it from r²SCAN to HSE06.", "At a charge of −1, it has 3 Mo at 2.56 Å, where Se had 3 Mo at 2.53 Å. At a charge of 0, with one unpaired electron and 61% of the atoms' spin on seven Mo and one As, it has 3 Mo at 2.54 Å, where Se had 3 Mo at 2.53 Å.", "With the Fermi level at the valence-band top, the formation energy is 1.11 eV at a charge of +1. By these runs that charge is never stable, and in a larger cell the defect may not keep it.", "With the Fermi level less than 0.35 eV below the conduction-band bottom its energy is below zero, so it would form until it had pushed the Fermi level back.", "The level (0/−1) is probably shallow, since nearly all of its depth is the correction for the cell's size. Only the nearest neighbours are listed, so longer bonds may be left out.", "The remaining notes are on the crystal's structure and ground state.", "The crystal lies 6 meV per atom above another structure of this formula, one from the Materials Project in space group R3m.", "At its size, the gap in r²SCAN+rVV10 is typically 20 to 40% too narrow, by our tests, and can be under half the real one."]}, "run_times": {"this_property": ["Our DFT code, r²SCAN single point, 2 runs (6 atoms): 4 s (98 k-points) and 5 s (363 k-points) on 4 vCPUs (Intel Xeon).", "Our DFT code, r²SCAN single point with band energies, 4 runs (6 atoms): from 3 s (98 k-points, bands at 22 k-points) to 7 s (98 k-points, bands at 70 k-points) on 4 vCPUs, summing to 19 s.", "Our DFT code, HSE06 single point with band energies (6 atoms, 128 k-points, bands at 3 k-points): 32 s on 16 vCPUs (AMD EPYC).", "Our DFT code, r²SCAN DFPT Γ-point phonons, permittivity and Born charges with their ground state (6 atoms, 128 k-points, 128-point k-mesh for the density and further k-points of its own for the field's response): 53 s on 4 vCPUs (AMD EPYC).", "pydefect, finite-size charge corrections, 7 runs: 2 to 3 s each on 4 vCPUs, summing to 16 s.", "Its runs, timed or not, include those on the perfect crystal, and any on an element, but not those behind its hull of competing phases."]}}